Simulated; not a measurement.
{"formula": "ScFeGe", "space_group": "P-62m", "property": "magnetic moments under pressure", "method": {"name": "r²SCAN, from cells of slightly less and more volume with the shape and atoms relaxed, at 0 K", "program": "dft", "known_error": "In our tests of r²SCAN on three strongly magnetic metals, the net moment's fall with pressure was within 12% of the measured one in two of them, but three times too small in YFe₂, and in 29 crystals whose d ln m/d ln V was 1 or more, another meta-GGA found no magnetic order in half, and typically differed by a factor of two in the rest."}, "notes": ["The remaining notes are on the crystal's structure and ground state.", "r²SCAN puts the magnetic metals Cr, Fe and Co too low in energy beside many of their compounds, so one that has been made can seem unstable, most of all where that element is among its competing phases.", "r²SCAN can give a metal moments that are too large, or that the real one lacks, and can choose the wrong order."], "caution": "The crystal's structure or ground state is in some doubt; see the notes after the results.", "structure": {"cell": {"a": 6.511, "c": 4.009}, "sites": [["Sc", "3f", 0.4222, 0, 0], ["Fe", "3g", 0.7787, 0, 0.5], ["Ge", "1a", 0, 0, 0], ["Ge", "2d", "1/3", "2/3", 0.5]], "relaxed_in": "r²SCAN", "starting_structure": "a calculated one from the Materials Project"}, "values": {"log_moment_slope_with_log_volume": 0.65, "hydrostatic_bulk_modulus_GPa": 110}, "ground_state": {"method": "r²SCAN", "program": "dft", "energy_above_hull_meV_per_atom": 23, "magnetic_order": "antiferromagnetic"}, "notes_on_the_results": {"notes": ["With 2% less and more volume (steps of 0.02 in ln V), and the shape and atoms relaxed, in the same magnetic order, the pressure changes by +2.29 and −2.11 GPa, which is a bulk modulus of 110 GPa. Each 1% of volume changes a by 0.35% and c by 0.29%.", "The integral of the spin density's size, which is 1.07 μB per atom, changes by −1.35% when squeezed and by +1.25% when stretched, so d ln m/d ln V is 0.65.", "The remaining notes are on the crystal's structure and ground state.", "Learned potentials relaxed some other structures of this formula and put them higher, and DFT didn't calculate them, so one may still be lower.", "In its magnetic order, a distortion shifts atoms by up to 0.01 Å, which is averaged out in the structure that is given."]}, "run_times": {"this_property": ["r²SCAN relaxation in a fixed cell, 6 runs (18 atoms, 360 k-points, spin-polarised): from 1.7 min (2 steps) to 3.2 min (4 steps) on 16 vCPUs (AMD EPYC), summing to 15 min."]}}